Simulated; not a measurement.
{"formula": "Ba2Ga(OH)7", "space_group": "C2/c", "property": "refractive index and optical absorption", "method": {"name": "r²SCAN by independent particles, moved to HSE06's gap, without excitons, local fields, phonons or spin–orbit coupling", "program": "dft", "known_error": "In our tests on 54 crystals with direct gaps over 1.2 eV, it missed the refractive index measured below the gap by 3% on average, while Abbe numbers were about a quarter too high, and absorption near the edge was often only half the measured."}, "notes": ["The remaining notes are on the crystal's structure and ground state.", "The gap in r²SCAN is typically 20 to 30% too narrow, by our tests."], "values": {"refractive_index_at_long_wavelengths": 1.66, "electronic_permittivity": 2.76, "refractive_index_at_589_nm": 1.68, "birefringence_at_long_wavelengths": 0.005, "birefringence_at_589_nm": 0.005, "abbe_number": 58, "onset_of_direct_absorption_at_1_per_μm_eV": 5.98, "onset_above_band_gap_eV": 0.13, "onset_of_direct_absorption_at_10_per_μm_eV": 6.86, "direct_absorption_at_589_nm_per_μm": 0, "efficiency_of_an_ideal_solar_cell_0.5_μm_thick_by_direct_absorption_percent": 0.0}, "structure": {"cell": {"a": 11.696, "b": 6.213, "c": 10.36, "beta": 99.69}, "sites": [["Ba", "8f", 0.1222, 0.1939, 0.6341], ["Ga", "4c", 0.25, 0.25, 0], ["O", "4e", 0, 0.4893, 0.25], ["O", "8f", 0.1084, 0.0744, 0.9042], ["O", "8f", 0.1739, 0.4772, 0.4609], ["O", "8f", 0.1917, 0.2235, 0.1718], ["H", "4e", 0, 0.3344, 0.25], ["H", "8f", 0.1112, 0.5071, 0.8851], ["H", "8f", 0.1323, 0.3299, 0.1767], ["H", "8f", 0.1411, 0.0511, 0.3691]], "relaxed_in": "r²SCAN", "starting_structure": "a guess, made by putting other elements into another crystal's structure, and relaxing or resizing it with learned potentials"}, "ground_state": {"method": "r²SCAN", "program": "dft", "energy_above_hull_meV_per_atom": 0, "magnetic_order": "none"}, "notes_on_the_results": {"notes": ["Every transition is moved up by 1.11 eV, which makes the least direct gap 5.85 eV, as in HSE06. That is also its band gap.", "The transition across r²SCAN's least direct gap, at Γ, is forbidden or nearly so: its Kane energy 2|p|²/m is under 0.01 eV. The first transition at that point whose mean Kane energy is 1 eV or more lies 0.07 eV higher.", "Some polarisation reaches 1 per μm at 5.93 eV, and at 6.17 eV all of them do, a spread of 0.25 eV. The first polarisation lies at 15° from c and the last along b, 90° apart.", "Up to 13 eV, the mean ε₂, smoothed by 0.1 eV, has peaks of 1.1 at 7.5 eV and 2.7 at 10.1 eV.", "The onsets share the error of HSE06's gap. In our tests on crystals other than halides to which it gave 4 to 6 eV, HSE06 missed 14 measured band gaps by 0.4 eV on average, nearly always too narrow, and 28 edges of absorption by as much, either way."]}, "run_times": {"this_property": ["HSE06 single point with band energies (34 atoms, 18 k-points, bands at 5 k-points): 15 s on 16 vCPUs (AMD EPYC).", "r²SCAN single point with independent-particle optics (34 atoms, 50 k-points, 189 bands, k·p interpolation between the k-points): 41 s on 16 vCPUs (Intel Xeon).", "r²SCAN single point with independent-particle optics (34 atoms, 50 k-points, 1 k-point for the optics, 78 empty bands): 18 s on 16 vCPUs (Intel Xeon).", "Together these used 20 vCPU-minutes."]}}